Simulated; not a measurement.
{"formula": "Cr4ZnC2P", "space_group": "P-6m2", "property": "relaxed structure and formation energy", "method": {"name": "r²SCAN", "program": "dft", "known_error": "On magnetic metals in our tests, it missed measured formation enthalpies by 0.08 eV per atom and volumes by 2% on average. Its competing phases and elements may have used any of our builds. Put on one zero, their energies agreed within 0.13 meV per atom in nine of ten, but about one magnetic run in fifty ended in another state."}, "notes": ["A learned potential took the relaxation's first steps, and DFT finished it. No distortion of lower symmetry was looked for, except any that an order of spins or orbitals brings, so the crystal may be unstable against one.", "The hull is built from a list of measured and predicted phases of these elements, in the same method. Most of those were relaxed by a learned potential and then loosely by DFT, which in a few left the potential's cell as it was.", "In our tests the cohesive energies of 22 transition metals missed by 0.4 eV per atom on average, and a compound carries its elements' errors in proportion.", "The states at the Fermi level are averaged over about 0.1 eV.", "A label such as Cr1 counts that element's sites, in the structure's order.", "Our list of phases has no other structure of this formula, so none was compared.", "r²SCAN puts the magnetic metals Cr, Fe and Co too low in energy beside many of their compounds, so one that has been made can seem unstable, most of all where that element is among its competing phases. In our tests, the formation energies of CoSb, Co₂P, Zr₂Co, HfCo₂, FeGe, FeSi and Cr₃Si lay about 0.1 to 0.2 eV per atom above measured ones, but those of Pt's alloys with Cr or Fe (CrPt₃, FePt, FePt₃ and Fe₃Pt) lay about as far below.", "r²SCAN can give a metal moments that are too large, or that the real one lacks, and can choose the wrong order."], "values": {"formation_energy_eV_per_atom": -0.082, "energy_above_hull_meV_per_atom": 93, "cohesive_energy_eV_per_atom": 4.34, "band_gap_eV": 0.0, "states_at_fermi_level_per_eV_per_atom": 0.61, "unenhanced_sommerfeld_coefficient_mJ_per_K2_per_mol_of_atoms": 1.43, "density_g_per_cm3": 5.91, "volume_Å3_per_atom": 11.54, "magnetic_order": "antiferromagnetic", "kind_of_order_is_decided_in_this_method": true, "net_moment_μB_per_formula_unit": 0.0, "dimensions_of_bonding": 3, "is_polar": false, "nearest_neighbours_Å": {"Cr–C": 1.99, "Cr–P": 2.41, "Cr–Zn": 2.73}, "neighbours": {"Cr1": "3 C at 2.06 Å, 3 P at 2.41 Å and 9 Cr (3 at 2.70 and 6 at 3.02 Å) [CrC₃P₃ octahedron, angles 78 to 94°]", "Cr2": "3 C at 1.99 Å, 9 Cr (3 at 2.70 and 6 at 3.02 Å) and 3 Zn at 2.73 Å", "Zn": "6 Cr at 2.73 Å and 6 Zn at 3.02 Å [anticuboctahedron]", "C": "6 Cr (3 at 1.99 and 3 at 2.06 Å)", "P": "6 Cr at 2.41 Å"}, "lowest_mixture_of_other_formulas": [{"formula": "Cr2P", "space_group": "P-62m", "share_of_atoms": 0.375, "formation_energy_eV_per_atom": -0.406, "structure_is_from": "the Materials Project"}, {"formula": "Cr3C2", "space_group": "Pnma", "share_of_atoms": 0.312, "formation_energy_eV_per_atom": -0.004, "structure_is_from": "the Materials Project"}, {"formula": "CrZn2", "space_group": "P6_3/mmc", "share_of_atoms": 0.188, "formation_energy_eV_per_atom": -0.114, "structure_is_by_analogy": true}, {"formula": "C", "share_of_atoms": 0.125}], "energy_above_that_mixture_meV_per_atom": 93}, "structure": {"cell": {"a": 3.024, "c": 11.654}, "sites": [["Cr", "2g", 0, 0, 0.357], ["Cr", "2h", "1/3", "2/3", 0.1805], ["Zn", "1a", 0, 0, 0], ["C", "2i", "2/3", "1/3", 0.2632], ["P", "1d", "1/3", "2/3", 0.5]], "relaxed_in": "r²SCAN", "before_relaxation": {"source": "a calculated one from the Open Quantum Materials Database", "space_group": "P-6m2", "cell": {"a": 2.9, "c": 11.894}, "sites": [["Cr", "2g", 0, 0, 0.3582], ["Cr", "2h", "1/3", "2/3", 0.1814], ["Zn", "1a", 0, 0, 0], ["C", "2i", "2/3", "1/3", 0.2629], ["P", "1d", "1/3", "2/3", 0.5]]}}, "notes_on_the_results": {"notes": ["Through its 3 C and 3 P, Cr1 shares a face with 1 Cr, edges with 9 Cr, and corners with 9 Cr (Cr–C/P–Cr 138 to 177°). Through its 3 C, Cr2 shares edges with 3 Cr, and corners with 9 Cr (Cr–C–Cr 99 to 177°). That count leaves out Zn.", "The formation energy is relative to antiferromagnetic bcc Cr, hcp Zn, graphite and black P (measured enthalpies usually start from red P or else from white P, which lies higher)."]}, "run_times": {"relaxation_and_ground_state": ["The learned potential PET-OMat, first guess at the structure, which DFT may not use (8 atoms): 14 s on 4 vCPUs (AMD EPYC).", "r²SCAN single point, 28 runs: from 9 s to 79 s (both of those: 8 atoms, 676 k-points, spin-polarised, light settings) on 4 vCPUs, summing to 15 min.", "r²SCAN single point, 14 runs (16 atoms, spin-polarised): from 8 s (768 k-points) to 33 s (392 k-points, light settings) on 16 vCPUs, summing to 3.8 min.", "r²SCAN relaxation, 11 runs (spin-polarised): from 10 s (8 atoms, 576 k-points, 6 steps) to 49 s (16 atoms, 338 k-points, 7 steps) on 16 vCPUs, summing to 4.3 min.", "r²SCAN single point with band energies (16 atoms, 768 k-points, bands at 122 k-points, spin-polarised): 51 s on 16 vCPUs (Intel Xeon).", "Together these used 3.4 vCPU-hours."]}}